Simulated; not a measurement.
{"formula": "Na5WO6", "space_group": "C2/m", "property": "Bader charges", "method": {"name": "r²SCAN, with Bader's analysis of the density", "program": "our DFT code", "known_error": "In our tests on over 100 crystals, our DFT code's and VASP's mean charges of an element differed by 0.01 e in the median, and by about 0.3 e at most, in perchlorates, where our DFT code's match a calculation with all the electrons."}, "notes": ["Sites are numbered by element in the order of the structure's list, and are given only where an element's atoms differ by 0.05 e or more.", "A Bader charge is not an oxidation state: in a salt it's usually smaller, and in an alloy it also counts how the atoms share the space.", "Our own script averages the atoms' charges, and gives any maximum of the density on a bond between two like atoms of a non-metal or metalloid to those atoms.", "Electrons between the atoms, as in an electride, count as an atom's unless the density has a maximum there.", "The values leave out spin–orbit coupling.", "The remaining notes are on the crystal's structure and ground state.", "Without a U, r²SCAN can turn an insulating oxide or halide with moments into a metal.", "r²SCAN can give a metal moments that are too large, or that the real one lacks, and can choose the wrong order."], "caution": "The crystal's structure or ground state is in some doubt; see the notes after the results.", "values": {"mean_charges_e": {"Na": 0.87, "W": 3.12, "O": -1.25}, "charges_of_unlike_sites_e": {"O1": -1.18, "O2": -1.28}, "mean_basin_volumes_Å3": {"Na": 8.0, "W": 8.7, "O": 16.1}}, "structure": {"cell": {"a": 5.686, "b": 9.782, "c": 5.604, "beta": 111}, "sites": [["Na", "2a", 0, 0, 0], ["Na", "4g", 0, 0.3224, 0], ["Na", "4h", 0, 0.1689, 0.5], ["W", "2d", 0, 0.5, 0.5], ["O", "4i", 0.2929, 0, 0.7085], ["O", "8j", 0.211, 0.3605, 0.7164]], "relaxed_in": "r²SCAN", "starting_structure": "a calculated one from the Alexandria database"}, "ground_state": {"method": "r²SCAN", "program": "our DFT code", "energy_above_hull_meV_per_atom": 66, "magnetic_order": "ferromagnetic", "kind_of_order_is_decided_in_this_method": false}, "notes_on_the_results": {"notes": ["The remaining notes are on the crystal's structure and ground state.", "The magnetic order is undecided, since the lowest states are too close to rank with confidence.", "The ground state's Fermi level lies about 0.2 eV below a gap of about 3.7 eV, with 1 hole between them for every 12 atoms."]}, "run_times": {"this_property": ["Our DFT code, r²SCAN single point with Bader charges (12 atoms, 640 k-points, spin-polarised): 40 s on 16 vCPUs (Intel Xeon)."]}}